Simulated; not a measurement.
{"formula": "Ca2IrPtN", "space_group": "P4/mmm", "property": "orbital make-up of the electronic states", "method": {"name": "r²SCAN, with Löwdin's projections of the states", "program": "our DFT code", "known_error": "In our tests on 61 crystals, our DFT code and VASP agreed within 0.05 eV on a centre and 1 point on a share nine times in ten, but another choice of orbitals often changes a share by 10 to 60% of itself, and typically moves a centre by 0.1 eV, or by 0.3 for an early metal's d and 0.7 for a metal's p."}, "notes": ["Our DFT code projects the states on free atoms' orbitals, made orthogonal by Löwdin's method, and our own script averages over energy, so counts and shares are approximate.", "A shell's centre is the mean energy of the middle 80% of its filled states, over all its element's atoms, and its marks are the means around their 10% and 90% points. Its count includes its share of the bonds, so a formally empty shell has one too.", "What a shell has below the lowest energy that is counted, as in the 2s bands of N, O and F, is left out, so its count can be short.", "Energies are from the Fermi level, and states are counted down to −12 eV. A shell may have gaps between its marks, so its centre is a mean and needn't be a level. Weight in a distant band can pull a mark far out, and the centre too.", "Densities of states are of both spins, and are converged to about 5%, except beside narrow peaks and in dips. Those at the Fermi level are averaged over about 0.1 eV, so beside a steep edge they take in its tail.", "The rest of the states lies in shells that aren't named, such as most elements' outer s, or in no orbital, as between the atoms. Most metals' empty p shells aren't projected on, so their neighbours' counts and shares take in part of that weight.", "The empty d shell of Ca is projected on for the shares, and not for the counts.", "The d shell of Ca is wide enough to take in part of the neighbours' states, so its weight at the Fermi level can be too high.", "These states are calculated without spin–orbit coupling, which would split Ir 5d and Pt 5d."], "structure": {"cell": {"a": 5.005, "c": 3.703}, "sites": [["Ca", "2e", 0, 0.5, 0.5], ["Ir", "1a", 0, 0, 0], ["Pt", "1c", 0.5, 0.5, 0], ["N", "1b", 0, 0, 0.5]], "relaxed_in": "r²SCAN", "starting_structure": "a calculated one from the Alexandria database"}, "values": {"filled_shells": {"Ir 5d": {"electrons_per_atom": 7.7, "centre_eV": -2.85, "lower_mark_eV": -6.3, "upper_mark_eV": -0.9}, "Pt 5d": {"electrons_per_atom": 9.5, "centre_eV": -1.94, "lower_mark_eV": -2.8, "upper_mark_eV": -1.1}, "N 2p": {"electrons_per_atom": 4.3, "centre_eV": -5.28, "lower_mark_eV": -7.7, "upper_mark_eV": -2.2}}, "states_at_the_fermi_level_per_eV_per_atom": 0.28, "mean_states_per_eV_per_atom_in_ranges_from_the_fermi_level": {"−1.5 to 0 eV": 0.6, "−0.3 to 0 eV": 0.45, "0 to 0.3 eV": 0.22, "0 to 1.5 eV": 0.29}, "shares_at_the_fermi_level_percent": {"Ir 5d": 38, "Pt 5d": 17, "N 2p": 15, "Ca 3d": 14, "the rest": 16}, "states_at_the_fermi_level_per_eV_per_atom_of_its_element": {"Ca 3d": 0.1, "Ir 5d": 0.52, "Pt 5d": 0.24, "N 2p": 0.2}}, "ground_state": {"method": "r²SCAN", "program": "our DFT code", "energy_above_hull_meV_per_atom": 70, "magnetic_order": "none"}, "notes_on_the_results": {"notes": ["Within 1.5 eV of the Fermi level the density of states, per eV and atom and averaged over about 0.1 eV, is highest (1.39) at the lower end of that range. Within 1.5 eV of the Fermi level it is lowest (0.22) at +0.15 eV."]}, "run_times": {"this_property": ["Our DFT code, r²SCAN single point with density of states, 2 runs (5 atoms, 490 k-points, 3,042-point k-mesh for the density of states): 22 to 25 s each on 4 vCPUs (AMD EPYC).", "Of these, the runs added for the analysis of the shells (methods run: r²SCAN) used 88 vCPU-seconds.", "Of these, the runs added for the analysis of the Fermi level (methods run: r²SCAN) used 1.7 vCPU-minutes.", "A calculation may also rest on runs that weren't added for it."]}}